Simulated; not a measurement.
{"formula": "FeV5(PO4)6", "space_group": "P1", "property": "refractive index and optical absorption", "method": {"name": "r²SCAN+U by independent particles, moved to HSE06's gap, without excitons, local fields, phonons or spin–orbit coupling", "program": "dft", "known_error": "We have no test on magnets, and in our tests on 54 other crystals with direct gaps over 1.2 eV, it missed the refractive index measured below the gap by 3% on average."}, "notes": ["HSE06 can hold up moments and open a false gap in a compound that is really a metal, as many with one d electron or a mixed valence are.", "The onsets share the error of HSE06's gap. In our tests on 44 magnetic insulators of 3d metals, HSE06 missed the measured gap, mostly an edge of absorption, by 0.7 eV on average, and was usually too wide.", "Coordinates of k are in the reciprocal axes of the conventional cell.", "The remaining notes are on the crystal's structure and ground state.", "In our tests on oxides, the gap in r²SCAN with a U missed measured ones by 0.5 eV on average, and was about as often too wide as too narrow.", "r²SCAN+U can choose the wrong magnetic order, or give one to a crystal that really has none.", "With a U, an order of the d orbitals can distort a crystal far more than it really does."], "caution": "Some of these results are doubtful; see the notes after them.", "values": {"refractive_index_at_long_wavelengths": 1.83, "electronic_permittivity": 3.36, "refractive_index_at_589_nm": 1.46, "refractive_index_at_589_nm_by_polarisation": {"at 57° from a": 0.68, "at 57° from b": 1.79, "at 33° from a": 1.92}, "birefringence_at_long_wavelengths": 0.094, "birefringence_at_589_nm": 1.248, "abbe_number": null, "onset_of_direct_absorption_at_1_per_μm_eV": 2.0, "onset_above_band_gap_eV": 0.03, "onset_of_direct_absorption_at_10_per_μm_eV": 2.04, "direct_absorption_at_589_nm_per_μm": 8.5, "efficiency_of_an_ideal_solar_cell_0.5_μm_thick_by_direct_absorption_percent": 11.9}, "structure": {"cell": {"a": 8.268, "b": 8.383, "c": 8.384, "alpha": 61.37, "beta": 61.98, "gamma": 62.05}, "sites": [["Fe", "1a", 0, 0, 0], ["V", "1a", 0.2122, 0.2126, 0.2123], ["V", "1a", 0.3541, 0.3541, 0.3526], ["V", "1a", 0.4995, 0.4944, 0.4935], ["V", "1a", 0.7109, 0.7126, 0.7127], ["V", "1a", 0.8556, 0.8536, 0.8546], ["P", "1a", 0.1056, 0.4005, 0.8075], ["P", "1a", 0.308, 0.8961, 0.6035], ["P", "1a", 0.4015, 0.81, 0.1043], ["P", "1a", 0.6063, 0.3067, 0.8975], ["P", "1a", 0.8078, 0.1021, 0.3971], ["P", "1a", 0.9011, 0.6057, 0.3091], ["O", "1a", 0.0308, 0.2464, 0.8498], ["O", "1a", 0.1023, 0.9122, 0.7579], ["O", "1a", 0.108, 0.4512, 0.2934], ["O", "1a", 0.1778, 0.3592, 0.9627], ["O", "1a", 0.2489, 0.8483, 0.0284], ["O", "1a", 0.2598, 0.4156, 0.6045], ["O", "1a", 0.2924, 0.1009, 0.4489], ["O", "1a", 0.3506, 0.7436, 0.5316], ["O", "1a", 0.3581, 0.9631, 0.1757], ["O", "1a", 0.4175, 0.6054, 0.2584], ["O", "1a", 0.4512, 0.2905, 0.1011], ["O", "1a", 0.4612, 0.8574, 0.6792], ["O", "1a", 0.5329, 0.3477, 0.743], ["O", "1a", 0.6027, 0.2562, 0.4114], ["O", "1a", 0.6079, 0.7942, 0.9509], ["O", "1a", 0.6773, 0.4627, 0.8574], ["O", "1a", 0.7496, 0.5259, 0.3509], ["O", "1a", 0.7602, 0.1039, 0.9144], ["O", "1a", 0.7932, 0.9487, 0.6006], ["O", "1a", 0.8477, 0.0292, 0.2452], ["O", "1a", 0.86, 0.6752, 0.4629], ["O", "1a", 0.9155, 0.7588, 0.1057], ["O", "1a", 0.9512, 0.6033, 0.7909], ["O", "1a", 0.9621, 0.1787, 0.3533]], "relaxed_in": "r²SCAN+U (U = 2.5 eV on Fe and 1 eV on V)", "starting_structure": "a calculated one from the Materials Project"}, "ground_state": {"method": "r²SCAN+U", "program": "dft", "energy_above_hull_meV_per_atom": 49, "magnetic_order": "ferrimagnetic", "kind_of_order_is_decided_in_this_method": false}, "notes_on_the_results": {"notes": ["Every transition is moved up by 1.53 eV, which makes the least direct gap 2.00 eV, as in HSE06. The band gap in HSE06 is 1.97 eV, and without a phonon or the flip of a spin nothing is absorbed between the two.", "The transition across r²SCAN+U's least direct gap, at a point near k = (0.18, −0.03, 0.45), is forbidden or nearly so: its Kane energy 2|p|²/m is under 0.01 eV. No transition at that point up to 3.0 eV higher has a mean Kane energy of 1 eV. But absorption is strong just above that gap, so the transition across the least direct gap doesn't describe the edge.", "Some polarisation reaches 1 per μm at 2.00 eV, but from 2.36 to 2.87 eV none does, and only at 2.92 eV do they all. The first polarisation lies at 58° from a and the last at 61° from c, 72° apart. In between, the strongest absorption falls back to 0.00 per μm, at 2.58 eV.", "Up to 9 eV, the mean ε₂, smoothed by 0.1 eV, has peaks of 1.0 at 2.1 eV, 0.51 at 3.3 eV, 1.7 at 5.9 eV and 2.3 at 8.8 eV.", "Light of 589 nm lies above the direct gap, so the index there is the real part of a complex one, which we haven't tested and which can change fast with the wavelength. The mean index doesn't rise from 656 nm to 486, where it is 1.99 and 1.84, so it has no Abbe number.", "The mean indices, the absorption, its onsets and the efficiency are from n and k averaged over the three principal polarisations, whose permittivities are the eigenvalues of the complex tensor. The electronic permittivity is the mean of those eigenvalues in the static limit, and so needn't be the mean index squared. At 589 nm the three polarisations have indices of 0.68, 1.79 and 1.92, and coefficients 4πk/λ of 25, 0.26 and 0.24 per μm. The onsets that are given for single polarisations are for linear ones, which needn't be these. Where the polarisations differ much, a real film or powder can be far from their mean, depending on its grains' size and orientation. Strong transitions at lower photon energies push at least one polarisation's ε₁ near or below zero there. Local fields and those transitions' lifetimes would move and weaken that resonance, so the values at this wavelength are only rough.", "Sunlight (AM1.5G) offers 15.3 mA/cm² above the band gap of 1.97 eV, of which a film 500 nm thick on a mirror, with no reflection at its front, absorbs 7.8. With only the radiative loss of a perfect absorber with that gap, a film's efficiency would be 11.9%. That is as uncertain as the absorption near the edge.", "The shift exceeds the gap that it corrects, so the strength of the absorption near the edge is uncertain. Where that absorption is strong, the index is uncertain too, even at long wavelengths. In a magnet one shift for all transitions is crude, and those within an ion's own shell, which colour many such crystals, are missing.", "The remaining notes are on the crystal's structure and ground state.", "The crystal's relaxation began in space group R3 with 36 atoms in the primitive cell, and didn't keep that symmetry.", "The magnetic order is undecided, since the runs disagree on how the lowest states rank."]}, "run_times": {"this_property": ["HSE06 single point with band energies (36 atoms, 3×3×3 k-mesh, bands at 9 k-points, spin-polarised): 3.5 min on 32 vCPUs (AMD EPYC).", "r²SCAN+U single point with independent-particle optics (36 atoms, 120 k-points, 60-point k-mesh for the optics, 256 bands, k·p interpolation between the k-points, spin-polarised): 5.3 min on 16 vCPUs (AMD EPYC).", "r²SCAN+U single point with independent-particle optics (36 atoms, 120 k-points, 1 k-point for the optics, 71 empty bands, spin-polarised): 7.5 min on 16 vCPUs (AMD EPYC).", "Together these used 5.3 vCPU-hours."]}}